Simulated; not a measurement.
{"formula": "C10H10O12Zn2", "space_group": "P2_1/c", "property": "spin–orbit splittings at the band edges", "method": {"name": "r²SCAN with spin–orbit coupling", "program": "dft", "known_error": "In our tests on 11 semiconductors with no atom heavier than tellurium, r²SCAN's split-off energies were typically 5% under the measured ones (in Carrier and Wei, arXiv:cond-mat/0403409), while its gaps are usually too narrow, and its spin splittings have had only one test against measurement (Sakano et al., arXiv:1205.3005)."}, "notes": ["The bands, and so the gap, were made self-consistent with spin–orbit coupling, with no atom moved.", "The crystal has an inversion, which with time reversal keeps every level twofold, so no band's spins are split.", "Coordinates of k are in the reciprocal axes of the conventional cell.", "The remaining notes are on the crystal's structure and ground state.", "The gap in r²SCAN+rVV10 is typically 20 to 30% too narrow, by our tests."], "values": {"r²SCAN_gap_without_the_coupling_eV": 3.29, "r²SCAN_gap_with_the_coupling_eV": 3.29, "valence_top_at": "zone-boundary point k = (0.5, 0, 0)", "conduction_bottom_at": "zone-boundary point k = (0.5, 0, 0)", "valence_spin_splitting_meV": 0, "valence_spin_splitting_coefficient_α_eV_Å": 0, "conduction_spin_splitting_meV": 0, "conduction_spin_splitting_coefficient_α_eV_Å": 0}, "structure": {"cell": {"a": 5.126, "b": 16.211, "c": 8.995, "beta": 116.25}, "sites": [["Zn", "4e", 0.0312, 0.1654, 0.3708], ["H", "4e", 0.0382, 0.0884, 0.6393], ["H", "4e", -0.0083, 0.6853, 0.8452], ["H", "4e", 0.3564, 0.0534, 0.5558], ["H", "4e", 0.3918, 0.6005, 0.6454], ["H", "4e", 0.4265, 0.6125, 0.9806], ["C", "4e", 0.0565, 0.0845, 0.026], ["C", "4e", 0.091, 0.1762, 0.0486], ["C", "4e", 0.2182, 0.5565, 0.5829], ["C", "4e", 0.2783, 0.0274, 0.1095], ["C", "4e", 0.4191, 0.554, 0.2775], ["O", "4e", 0.0621, 0.2156, 0.9216], ["O", "4e", 0.0715, 0.6374, 0.9189], ["O", "4e", 0.124, 0.2088, 0.1825], ["O", "4e", 0.2436, 0.503, 0.1789], ["O", "4e", 0.3722, 0.0913, 0.4743], ["O", "4e", 0.3557, 0.6285, 0.2891]], "relaxed_in": "r²SCAN+rVV10", "starting_structure": "a measured one from the Crystallography Open Database"}, "ground_state": {"method": "r²SCAN+rVV10", "program": "dft", "energy_above_hull_meV_per_atom": 109, "magnetic_order": "none"}, "notes_on_the_results": {"notes": ["Without the coupling, neither edge is a threefold level that lies clear of the other bands, so no split-off energy is given."]}, "run_times": {"this_property": ["r²SCAN single point, 2 runs (68 atoms): 14 s (18 k-points) and 34 s (72 k-points) on 16 vCPUs (AMD EPYC).", "r²SCAN single point with band energies, 2 runs (68 atoms, 18 k-points): 26 s (bands at 24 k-points) and 30 s (bands at 58 k-points) on 16 vCPUs (AMD EPYC).", "r²SCAN+SOC single point with band energies (68 atoms, 18 k-points, with a search for the band edges over many further k-points): 38 s on 16 vCPUs (AMD EPYC).", "Together these used 38 vCPU-minutes."]}}